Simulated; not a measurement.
{"formula": "Rb2RuO4", "space_group": "Pnma", "property": "orbital make-up of the electronic states", "method": {"name": "r²SCAN, with Löwdin's projections of the states", "program": "our DFT code", "known_error": "In our tests on 61 crystals, our DFT code and VASP agreed within 0.05 eV on a centre and 1 point on a share nine times in ten, but another choice of orbitals often changes a share by 10 to 60% of itself, and typically moves a centre by 0.1 eV, or by 0.3 for an early metal's d and 0.7 for a metal's p."}, "notes": ["Our DFT code projects the states on free atoms' orbitals, made orthogonal by Löwdin's method, and our own script averages over energy, so counts and shares are approximate.", "A shell's centre is the mean energy of the middle 80% of its filled states, over all its element's atoms, and its marks are the means around their 10% and 90% points. Its count includes its share of the bonds, so a formally empty shell has one too.", "What a shell has below the lowest energy that is counted, as in the 2s bands of N, O and F, is left out, so its count can be short.", "Energies are from the valence-band top, and states are counted down to −12 eV, or −17 for Rb 4p. A shell may have gaps between its marks, so its centre is a mean and needn't be a level. Weight in a distant band can pull a mark far out, and the centre too.", "The shares of the highest filled and the lowest empty state are means over any states that are degenerate with them. Those within 0.3 eV can differ, since a flatter band nearby can outweigh that state.", "The rest of the states lies in shells that aren't named, such as most elements' outer s, or in no orbital, as between the atoms. Most metals' empty p shells aren't projected on, so their neighbours' counts and shares take in part of that weight.", "These states are calculated without spin–orbit coupling, which would split Rb 4p.", "The remaining notes are on the crystal's structure and ground state.", "r²SCAN can choose the wrong magnetic order, or give one to a crystal that really has none."], "caution": "The crystal's structure or ground state is in some doubt; see the notes after the results.", "structure": {"cell": {"a": 8.098, "b": 6.219, "c": 11.041}, "sites": [["Rb", "4c", 0.007, 0.25, 0.2045], ["Rb", "4c", 0.342, 0.25, 0.9203], ["Ru", "4c", 0.2811, 0.25, 0.5778], ["O", "4c", 0.1956, 0.25, 0.4291], ["O", "4c", 0.4984, 0.25, 0.5758], ["O", "8d", 0.2024, 0.0182, 0.6513]], "relaxed_in": "r²SCAN", "starting_structure": "a calculated one from the Materials Project"}, "values": {"filled_shells": {"Rb 4p": {"electrons_per_atom": 6.0, "centre_eV": -10.54, "lower_mark_eV": -10.9, "upper_mark_eV": -10.2}, "Ru 4d": {"electrons_per_atom": 5.5, "centre_eV": -5.74, "lower_mark_eV": -6.5, "upper_mark_eV": -1.3}, "O 2p": {"electrons_per_atom": 4.8, "centre_eV": -3.72, "lower_mark_eV": -6.3, "upper_mark_eV": -1.7}}, "shares_within_0.3_eV_of_the_valence_band_top_percent": {"O 2p": 58, "Ru 4d": 38, "the rest": 4}, "shares_within_0.3_eV_of_the_conduction_band_bottom_percent": {"Ru 4d": 48, "O 2p": 47, "the rest": 5}, "shares_of_the_highest_filled_state_percent": {"O 2p": 59, "Ru 4d": 37, "the rest": 3}, "shares_of_the_lowest_empty_state_percent": {"Ru 4d": 48, "O 2p": 45, "the rest": 6}}, "ground_state": {"method": "r²SCAN", "program": "our DFT code", "energy_above_hull_meV_per_atom": 0, "magnetic_order": "antiferromagnetic"}, "notes_on_the_results": {"notes": ["The highest energy at which Rb 4p holds most of the states is −10.09 eV, and the next band begins 3.50 eV above that.", "The remaining notes are on the crystal's structure and ground state.", "Learned potentials relaxed some other structures of this formula and put them higher, and DFT didn't calculate them, so one may still be lower.", "Without a U, the gap in r²SCAN of a compound with moments on an open d shell can be several times too narrow.", "The ground state leaves out spin–orbit coupling, which is strong on Ru, and can change or remove the moments, and with them the order and any gap."]}, "run_times": {"this_property": ["Our DFT code, r²SCAN single point with density of states (56 atoms, 3×3×3 k-mesh, 175-point k-mesh for the density of states, spin-polarised): 3.8 min on 16 vCPUs (AMD EPYC)."]}}